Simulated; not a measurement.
{"formula": "Pd2RuF8", "space_group": "C2/m", "property": "Bader charges", "method": {"name": "r²SCAN, with Bader's analysis of the density", "program": "our DFT code", "known_error": "In our tests on over 100 crystals, our DFT code's and VASP's mean charges of an element differed by 0.01 e in the median, and by about 0.3 e at most, in perchlorates, where our DFT code's match a calculation with all the electrons."}, "notes": ["Sites are numbered by element in the order of the structure's list, and are given only where an element's atoms differ by 0.05 e or more.", "A Bader charge is not an oxidation state: in a salt it's usually smaller, and in an alloy it also counts how the atoms share the space.", "Our own script averages the atoms' charges, and gives any maximum of the density on a bond between two like atoms of a non-metal or metalloid to those atoms.", "The remaining notes are on the crystal's structure and ground state.", "r²SCAN can choose the wrong magnetic order, or give one to a crystal that really has none."], "caution": "The crystal's structure or ground state is in some doubt; see the notes after the results.", "structure": {"cell": {"a": 9.386, "b": 7.006, "c": 4.427, "beta": 94.41}, "sites": [["Pd", "4i", 0.3752, 0, 0.7544], ["Ru", "2a", 0, 0, 0], ["F", "4i", 0.1426, 0, 0.7249], ["F", "4i", 0.3957, 0, 0.2553], ["F", "8j", 0.1128, 0.193, 0.227]], "relaxed_in": "r²SCAN", "starting_structure": "a calculated one from the Alexandria database"}, "values": {"mean_charges_e": {"Pd": 1.35, "Ru": 2.23, "F": -0.62}, "charges_of_unlike_sites_e": {"F1": -0.59, "F2": -0.65, "F3": -0.61}, "mean_basin_volumes_Å3": {"Pd": 14.8, "Ru": 10.5, "F": 13.1}}, "ground_state": {"method": "r²SCAN", "program": "our DFT code", "energy_above_hull_meV_per_atom": 42, "magnetic_order": "antiferromagnetic"}, "notes_on_the_results": {"notes": ["The remaining notes are on the crystal's structure and ground state.", "Without a U, the gap in r²SCAN of a compound with moments on an open d shell can be several times too narrow.", "The ground state leaves out spin–orbit coupling, which is strong on Ru, and can change or remove the moments, and with them the order and any gap."]}, "run_times": {"this_property": ["Our DFT code, r²SCAN single point with Bader charges (22 atoms, 144 k-points, spin-polarised): 47 s on 16 vCPUs (AMD EPYC)."]}}